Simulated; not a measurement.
{"material": "Cu(111) on OsO₂(110) (rutile structure)", "family": "metal films on metallic oxides", "design": {"metal": "Cu(111)", "substrate": "OsO2(110)"}, "interface": "Cu(111) on OsO₂(110) (rutile structure)", "metal_structure": "fcc", "model": "A clean film on a clean face, at 0 K. It is strained to a common cell with at least six of its atoms to a layer, and never to a smaller one or a multiple of that, even where the two lattices match, so it usually meets the face at many different sites. The work of adhesion is the work to part them, or twice the metal's surface energy if that is less. The contact angle follows from it by the Young–Dupré equation.", "method": "r²SCAN+rVV10 with PAW at 450 eV, in the DFT code. The learned potential PET-MAD searched for the face's reconstruction and the film's placing, and DFT relaxed the lowest that it found, with the ceramic's lower half held and the film's outer layers rigid. There is no dipole correction. Each material's crystal and surface energy, and an insulator's band edges, were calculated once beforehand, and aren't among this design's timed runs.", "check_against_measurements": {"summary": "No measurement of wetting was found for these crystals, so the values are unchecked. On insulating oxides and halides, the same method's changes were 0.73 J/m² off, against 0.84 for predicting none.", "properties": {}}, "caution": "Some of these results are doubtful; see the notes after them.", "work_of_adhesion_J_per_m2": 1.97, "work_to_part_J_per_m2": 1.97, "work_to_part_before_sides_relax_J_per_m2": 2.48, "work_to_part_by_PET_MAD_J_per_m2": 1.23, "given_back_as_sides_relax_J_per_m2": {"film": 0.08, "ceramic": 0.43}, "contact_angle_degrees": 86, "metal_surface_energy_J_per_m2": 1.85, "ceramic_surface_energy_mean_of_both_faces_J_per_m2": 2.04, "first_layer_above_highest_ceramic_atom_angstrom": 1.5, "first_layer_to_nearest_ceramic_atom": {"Cu–O": {"least_angstrom": 1.87, "mean_angstrom": 2.41, "film_atoms": 15, "film_atoms_near_the_least": 6, "near_means_within_angstrom": 0.35}, "Cu–Os": {"least_angstrom": 2.63, "mean_angstrom": 2.96, "film_atoms": 15, "film_atoms_near_the_least": 7, "near_means_within_angstrom": 0.35}}, "in_the_top_angstrom_of_a_cell_of_the_bare_face": "1 O", "area_angstrom2": 80.4, "film_principal_strains": [0.0005, -0.0246], "angle_as_laid_between_film_shortest_in_plane_bond_and_face_shortest_repeat_degrees": 30.6, "k_mesh": [3, 3, 1], "crystals": ["OsO₂ is indexed in P42/mnm, with a = 4.453 Å, c = 3.190 Å, as DFT relaxed it. It started from the Crystallography Open Database's entry 9007542, which PET-MAD relaxed first."], "structure_relaxed_by_PET_MAD": {"cell_angstrom": [[-6.298, 6.381, 0.0], [-6.298, -6.381, 0.0], [0.0, 0.0, 27.43]], "elements": ["O", "O", "O", "O", "Os", "Os", "Os", "Os", "Os", "Os", "Os", "Os", "O", "O", "O", "O", "O", "O", "O", "O", "O", "O", "O", "O", "O", "O", "O", "O", "Os", "Os", "Os", "Os", "Os", "Os", "Os", "Os", "O", "O", "O", "O", "O", "O", "O", "O", "O", "O", "O", "O", "O", "O", "O", "O", "Os", "Os", "Os", "Os", "Os", "Os", "Os", "Os", "O", "O", "O", "O", "O", "O", "O", "O", "O", "O", "O", "O", "Cu", "Cu", "Cu", "Cu", "Cu", "Cu", "Cu", "Cu", "Cu", "Cu", "Cu", "Cu", "Cu", "Cu", "Cu", "Cu", "Cu", "Cu", "Cu", "Cu", "Cu", "Cu", "Cu", "Cu", "Cu", "Cu", "Cu", "Cu", "Cu", "Cu", "Cu", "Cu", "Cu", "Cu", "Cu", "Cu", "Cu", "Cu", "Cu", "Cu", "Cu", "Cu", "Cu", "Cu", "Cu", "Cu", "Cu", "Cu", "Cu", "Cu", "Cu", "Cu", "Cu", "Cu", "Cu", "Cu", "Cu", "Cu", "Cu", "Cu"], "positions_angstrom": [[-3.152, 3.192, 5.5], [-3.152, 0.001, 5.5], [-9.45, 0.001, 5.5], [-3.152, -3.189, 5.5], [-6.301, -3.189, 6.724], [-0.003, 0.001, 6.724], [-6.301, 0.001, 6.724], [-6.301, 3.192, 6.724], [-9.45, -1.594, 6.574], [-3.152, 1.596, 6.574], [-9.45, 1.596, 6.574], [-3.152, -1.594, 6.574], [-5.106, 4.787, 6.613], [-5.106, 1.596, 6.613], [-5.106, -4.784, 6.613], [-5.106, -1.594, 6.613], [-7.496, -1.594, 6.614], [-7.496, -4.784, 6.614], [-7.496, 1.596, 6.614], [-7.496, 4.786, 6.614], [-3.151, 3.191, 7.866], [-3.151, 0.001, 7.866], [-9.449, 0.001, 7.866], [-3.151, -3.189, 7.866], [-6.298, -3.19, 8.607], [-0.0, 0.0, 8.607], [-6.298, 0.0, 8.607], [-6.298, 3.19, 8.607], [-3.149, 3.19, 9.802], [-3.149, 0.0, 9.802], [-9.447, 0.0, 9.802], [-3.149, -3.19, 9.802], [-6.298, -1.595, 9.802], [-6.298, -4.786, 9.802], [-6.298, 1.595, 9.802], [-6.298, 4.785, 9.802], [-8.239, -1.595, 9.802], [-1.941, 1.595, 9.802], [-8.239, 1.595, 9.802], [-1.941, -1.595, 9.802], [-10.654, -1.595, 9.802], [-4.356, 1.595, 9.802], [-10.654, 1.595, 9.802], [-4.356, -1.595, 9.802], [-6.3, -3.191, 11.052], [0.007, 0.002, 11.056], [-6.301, 0.003, 11.052], [-6.291, 3.19, 11.055], [-3.148, 3.2, 11.713], [-3.145, -0.02, 11.739], [-9.446, -0.013, 11.711], [-3.145, -3.17, 11.737], [-6.288, -3.189, 13.056], [-0.009, -0.0, 13.071], [-6.288, -0.004, 13.058], [-6.306, 3.188, 13.07], [-9.45, -1.596, 12.919], [-3.148, 1.604, 12.884], [-9.446, 1.584, 12.878], [-3.142, -1.597, 12.966], [-5.099, 4.785, 12.995], [-5.087, 1.59, 12.972], [-5.087, -4.781, 12.968], [-5.086, -1.596, 13.045], [-7.498, -1.597, 13.005], [-7.507, -4.783, 12.968], [-7.507, 1.591, 12.966], [-7.504, 4.785, 13.035], [-3.152, 3.161, 14.065], [-3.124, 0.066, 14.175], [-9.451, 0.03, 14.059], [-3.126, -3.267, 14.168], [-9.32, 0.492, 15.885], [-11.879, 0.518, 15.653], [-13.043, -1.603, 15.543], [-8.014, 2.682, 15.666], [-13.083, 2.659, 15.653], [-14.302, 0.496, 15.657], [-15.623, -1.606, 15.832], [-10.639, 2.678, 15.74], [-14.314, 4.775, 15.819], [-15.618, 2.675, 15.886], [-16.947, 0.5, 15.734], [-11.915, 4.778, 15.584], [-10.628, -1.608, 15.849], [-18.179, 2.658, 15.649], [-13.085, 6.903, 15.657], [-8.052, 1.227, 17.798], [-10.607, 1.221, 17.803], [-11.866, -0.906, 17.804], [-13.108, -3.034, 17.744], [-11.849, 3.343, 17.769], [-13.12, 1.212, 17.752], [-14.349, -0.923, 17.787], [-9.321, 3.326, 17.807], [-13.088, 5.479, 17.802], [-14.348, 3.33, 17.84], [-15.619, 1.193, 17.794], [-10.6, 5.452, 17.801], [-15.62, 5.454, 17.856], [-16.903, 3.326, 17.842], [-18.133, 1.216, 17.769], [-6.807, 1.89, 19.874], [-9.326, 1.89, 19.874], [-10.585, -0.237, 19.874], [-11.845, -2.364, 19.874], [-10.585, 4.016, 19.874], [-11.845, 1.89, 19.874], [-13.104, -0.237, 19.874], [-14.364, -2.364, 19.874], [-11.845, 6.143, 19.874], [-13.104, 4.016, 19.874], [-14.364, 1.89, 19.874], [-15.623, -0.237, 19.874], [-14.364, 6.143, 19.874], [-15.623, 4.016, 19.874], [-16.883, 1.89, 19.874], [-9.326, 0.472, 21.93], [-11.845, 0.472, 21.93], [-13.104, -1.655, 21.93], [-8.066, 2.599, 21.93], [-13.104, 2.599, 21.93], [-14.364, 0.472, 21.93], [-15.623, -1.655, 21.93], [-10.585, 2.599, 21.93], [-14.364, 4.726, 21.93], [-15.623, 2.599, 21.93], [-16.883, 0.472, 21.93], [-11.845, 4.726, 21.93], [-10.585, -1.655, 21.93], [-18.142, 2.599, 21.93], [-13.104, 6.852, 21.93]]}, "structure_relaxed_by_DFT": {"cell_angstrom": [[-6.298, 6.381, 0.0], [-6.298, -6.381, 0.0], [0.0, 0.0, 27.43]], "elements": ["O", "O", "O", "O", "Os", "Os", "Os", "Os", "Os", "Os", "Os", "Os", "O", "O", "O", "O", "O", "O", "O", "O", "O", "O", "O", "O", "O", "O", "O", "O", "Os", "Os", "Os", "Os", "Os", "Os", "Os", "Os", "O", "O", "O", "O", "O", "O", "O", "O", "O", "O", "O", "O", "O", "O", "O", "O", "Os", "Os", "Os", "Os", "Os", "Os", "Os", "Os", "O", "O", "O", "O", "O", "O", "O", "O", "O", "O", "O", "O", "Cu", "Cu", "Cu", "Cu", "Cu", "Cu", "Cu", "Cu", "Cu", "Cu", "Cu", "Cu", "Cu", "Cu", "Cu", "Cu", "Cu", "Cu", "Cu", "Cu", "Cu", "Cu", "Cu", "Cu", "Cu", "Cu", "Cu", "Cu", "Cu", "Cu", "Cu", "Cu", "Cu", "Cu", "Cu", "Cu", "Cu", "Cu", "Cu", "Cu", "Cu", "Cu", "Cu", "Cu", "Cu", "Cu", "Cu", "Cu", "Cu", "Cu", "Cu", "Cu", "Cu", "Cu", "Cu", "Cu", "Cu", "Cu", "Cu", "Cu"], "positions_angstrom": [[-3.152, 3.192, 5.5], [-3.152, 0.001, 5.5], [-9.45, 0.001, 5.5], [-3.152, -3.189, 5.5], [-6.301, -3.189, 6.724], [-0.003, 0.001, 6.724], [-6.301, 0.001, 6.724], [-6.301, 3.192, 6.724], [-9.45, -1.594, 6.574], [-3.152, 1.596, 6.574], [-9.45, 1.596, 6.574], [-3.152, -1.594, 6.574], [-5.106, 4.787, 6.613], [-5.106, 1.596, 6.613], [-5.106, -4.784, 6.613], [-5.106, -1.594, 6.613], [-7.496, -1.594, 6.614], [-7.496, -4.784, 6.614], [-7.496, 1.596, 6.614], [-7.496, 4.786, 6.614], [-3.151, 3.191, 7.866], [-3.151, 0.001, 7.866], [-9.449, 0.001, 7.866], [-3.151, -3.189, 7.866], [-6.298, -3.19, 8.607], [-0.0, 0.0, 8.607], [-6.298, 0.0, 8.607], [-6.298, 3.19, 8.607], [-3.149, 3.19, 9.802], [-3.149, 0.0, 9.802], [-9.447, 0.0, 9.802], [-3.149, -3.19, 9.802], [-6.298, -1.595, 9.802], [-6.298, -4.786, 9.802], [-6.298, 1.595, 9.802], [-6.298, 4.785, 9.802], [-8.239, -1.595, 9.802], [-1.941, 1.595, 9.802], [-8.239, 1.595, 9.802], [-1.941, -1.595, 9.802], [-10.654, -1.595, 9.802], [-4.356, 1.595, 9.802], [-10.654, 1.595, 9.802], [-4.356, -1.595, 9.802], [-6.306, -3.194, 11.026], [0.01, 0.002, 11.026], [-6.304, 0.003, 11.027], [-6.286, 3.187, 11.024], [-3.146, 3.196, 11.693], [-3.144, -0.024, 11.718], [-9.444, -0.011, 11.691], [-3.144, -3.168, 11.716], [-6.28, -3.189, 13.057], [-0.001, 0.004, 13.064], [-6.282, -0.001, 13.06], [-6.3, 3.187, 13.059], [-9.445, -1.596, 12.881], [-3.141, 1.601, 12.865], [-9.439, 1.586, 12.86], [-3.132, -1.597, 12.928], [-5.09, 4.785, 12.971], [-5.071, 1.592, 12.961], [-5.071, -4.783, 12.96], [-5.073, -1.596, 13.047], [-7.496, -1.596, 12.989], [-7.509, -4.782, 12.957], [-7.509, 1.591, 12.955], [-7.499, 4.785, 13.02], [-3.152, 3.173, 14.021], [-3.11, 0.055, 14.127], [-9.45, 0.018, 14.018], [-3.109, -3.253, 14.12], [-9.322, 0.524, 15.813], [-11.876, 0.524, 15.572], [-13.065, -1.592, 15.495], [-8.019, 2.697, 15.579], [-13.101, 2.662, 15.584], [-14.312, 0.504, 15.575], [-15.64, -1.596, 15.738], [-10.661, 2.689, 15.639], [-14.327, 4.784, 15.682], [-15.622, 2.667, 15.815], [-16.964, 0.51, 15.636], [-11.914, 4.787, 15.474], [-10.623, -1.597, 15.704], [-18.176, 2.669, 15.574], [-13.102, 6.912, 15.586], [-8.056, 1.226, 17.714], [-10.612, 1.221, 17.714], [-11.86, -0.905, 17.694], [-13.113, -3.033, 17.661], [-11.854, 3.348, 17.675], [-13.123, 1.214, 17.67], [-14.358, -0.923, 17.694], [-9.328, 3.324, 17.693], [-13.101, 5.479, 17.691], [-14.35, 3.337, 17.738], [-15.625, 1.188, 17.692], [-10.607, 5.453, 17.703], [-15.626, 5.442, 17.741], [-16.911, 3.335, 17.737], [-18.139, 1.219, 17.684], [-6.81, 1.885, 19.77], [-9.329, 1.885, 19.77], [-10.588, -0.242, 19.77], [-11.848, -2.369, 19.77], [-10.588, 4.012, 19.77], [-11.848, 1.885, 19.77], [-13.107, -0.242, 19.77], [-14.367, -2.369, 19.77], [-11.848, 6.139, 19.77], [-13.107, 4.012, 19.77], [-14.367, 1.885, 19.77], [-15.626, -0.242, 19.77], [-14.367, 6.139, 19.77], [-15.626, 4.012, 19.77], [-16.886, 1.885, 19.77], [-9.329, 0.467, 21.826], [-11.848, 0.467, 21.826], [-13.107, -1.66, 21.826], [-8.069, 2.594, 21.826], [-13.107, 2.594, 21.826], [-14.367, 0.467, 21.826], [-15.626, -1.66, 21.826], [-10.588, 2.594, 21.826], [-14.367, 4.721, 21.826], [-15.626, 2.594, 21.826], [-16.886, 0.467, 21.826], [-11.848, 4.721, 21.826], [-10.588, -1.66, 21.826], [-18.146, 2.594, 21.826], [-13.107, 6.848, 21.826]]}, "notes_on_the_results": {"known_limit": "There is no Hubbard U, and no spin unless the metal is a magnet, so the oxide's metal ions at the cut face may be poorly described. "}, "run_times": ["search of a film's placings with PET-MAD (132 atoms): 111 s on 16 vCPUs (AMD EPYC).", "r²SCAN+rVV10 relaxation of a slab, 5 runs (60 to 132 atoms): 33 to 451 s each on 16 vCPUs (AMD EPYC, Intel Xeon)."]}